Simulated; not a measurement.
{"formula": "Ba2PtAmO6", "space_group": "C2/m", "property": "electric field gradients and quadrupole couplings", "method": {"name": "r²SCAN", "program": "dft", "known_error": "In our tests on 74 crystals, none a known magnet or with a U, 83 quadrupole couplings lay typically 10% from the measured ones, but small ones can be far off, and in four salts with nearly degenerate d orbitals Fe's Mössbauer splittings were mostly 1.6 to 3 times too large."}, "notes": ["The gradients are for atoms at rest. Vzz is the tensor's principal value of largest size. A coupling is the size of eQVzz/h, for the isotope's tabulated quadrupole moment Q (Stone, IAEA, INDC(NDS)-0833, 2021). A site's number counts its element's sites in the structure's order.", "Spin–orbit coupling is left out, which can move the gradients at and beside Pt and Am. In our tests it moved some heavy elements' by next to nothing, and Bi's in Bi₂Se₃ by over half.", "The gradients are those of the magnetic state, whose order, uneven filling of the orbitals or slight distortion can give a site a gradient or an asymmetry that the structure's symmetry forbids. Where it makes a site's atoms differ, the largest is given. An NQR line leaves out the hyperfine field of that order, which would split it.", "The remaining notes are on the crystal's structure and ground state.", "Nearly all the compounds of Am from which the hull is built are copies of like elements' compounds, so a missing competing phase is likelier than usual.", "A partly filled 5f shell has several states in r²SCAN, and a calculation can end in one that is up to 0.1 eV per atom above the lowest, with another gap and another ranking of the magnetic orders. An order of the 5f electrons can distort a crystal far more here than it really does: in our tests it strained a cubic one by 3.5%. In our tests against measurement, r²SCAN bound trivalent americium too weakly, by about 0.8 eV for each Am atom, and tetravalent by 0.4. So it can make americium divalent where it really isn't.", "The ground state's moments on americium are the spins alone, without the orbital moments that spin–orbit coupling brings. In trivalent americium, the usual kind, the orbital moment cancels the spin, so americium may really have no moment.", "r²SCAN puts the filled 5f levels of americium too high and the empty ones too low, so the real gap may be much wider than r²SCAN's, as it was by 1.5 to 2 eV in our tests of three dioxides.", "r²SCAN can choose the wrong magnetic order, or give one to a crystal that really has none."], "structure": {"cell": {"a": 10.293, "b": 5.944, "c": 10.295, "beta": 109.57}, "sites": [["Ba", "4i", 0.1238, 0, 0.3744], ["Ba", "4i", 0.3741, 0, 0.1258], ["Pt", "4i", 0.25, 0, 0.7499], ["Am", "2a", 0, 0, 0], ["Am", "2d", 0, 0.5, 0.5], ["O", "4i", 0.142, 0, 0.8838], ["O", "4i", 0.3591, 0, 0.6215], ["O", "8j", 0.1222, 0.2405, 0.636], ["O", "8j", 0.1267, 0.2581, 0.1376]], "relaxed_in": "r²SCAN", "starting_structure": "a guess, made by putting other elements into another crystal's structure, with its cell estimated from like compounds, by learned potentials and a fit to DFT's volumes"}, "values": {"sites": {"Ba1": {"Vzz_1e21_V_per_m2": -0.143, "asymmetry": 0.08, "isotope": "137Ba", "quadrupole_coupling_size_MHz": 0.816, "highest_NQR_line_MHz": 0.409}, "Ba2": {"Vzz_1e21_V_per_m2": -1.73, "asymmetry": 0.74, "isotope": "137Ba", "quadrupole_coupling_size_MHz": 9.85, "highest_NQR_line_MHz": 5.35}, "Pt": {"Vzz_1e21_V_per_m2": null}, "Am1": {"Vzz_1e21_V_per_m2": null}, "Am2": {"Vzz_1e21_V_per_m2": null}, "O1": {"Vzz_1e21_V_per_m2": 10.9, "asymmetry": 0.04, "Vzz_axis": "along its bonds to Am and Pt", "isotope": "17O", "quadrupole_coupling_size_MHz": 6.72, "highest_NQR_line_MHz": 2.01}, "O2": {"Vzz_1e21_V_per_m2": 10.6, "asymmetry": 0.04, "Vzz_axis": "along its bonds to Am and Pt", "isotope": "17O", "quadrupole_coupling_size_MHz": 6.56, "highest_NQR_line_MHz": 1.97}, "O3": {"Vzz_1e21_V_per_m2": 11.0, "asymmetry": 0.01, "Vzz_axis": "along its bonds to Am and Pt", "isotope": "17O", "quadrupole_coupling_size_MHz": 6.82, "highest_NQR_line_MHz": 2.04}, "O4": {"Vzz_1e21_V_per_m2": 10.9, "asymmetry": 0.07, "Vzz_axis": "along its bonds to Am and Pt", "isotope": "17O", "quadrupole_coupling_size_MHz": 6.72, "highest_NQR_line_MHz": 2.01}}}, "ground_state": {"method": "r²SCAN", "program": "dft", "energy_above_hull_meV_per_atom": 0, "magnetic_order": "ferrimagnetic"}, "notes_on_the_results": {"notes": ["In 10²¹ V/m², Vzz comes out as +1.61 (asymmetry 0.76) at Pt. That isn't given as a value, since it's what is left of large parts that cancel, on which our codes have disagreed.", "In 10²¹ V/m², Vzz comes out as −6.71 (asymmetry 0.03) at Am1 and +4.81 (asymmetry 0.51) at Am2. That isn't given as a value, since the f shell may be partly filled, and this calculation can't be relied on for which of its orbitals are filled.", "By Löwdin's projections, O1's p orbital along the axis of Vzz holds 1.46 electrons, and the two across it 1.72 each on average; O3's p orbital along the axis of Vzz holds 1.46 electrons, and the two across it 1.72 each on average; O4's p orbital along the axis of Vzz holds 1.46 electrons, and the two across it 1.71 each on average. These counts move charge from anions to cations, so they compare only between sites with like neighbours, and to about 0.03 electron. In our tests such counts followed large changes of a gradient, but not always those of about 10%.", "The remaining notes are on the crystal's structure and ground state.", "The crystal's relaxation began in space group Fm-3m with 10 atoms in the primitive cell, and didn't keep that symmetry.", "Its opposed Am moments are equal, as in an antiferromagnet, and it counts as ferrimagnetic only because no symmetry relates their sites.", "Against the structure on which the magnetic orders were first compared, the lowest one's relaxation shifts atoms by up to 0.17 Å."]}, "run_times": {"this_property": ["r²SCAN single point with electric field gradients (20 atoms, 256 k-points, spin-polarised): 2.8 min on 16 vCPUs (Intel Xeon).", "r²SCAN single point (20 atoms, 256 k-points, spin-polarised): 3.3 min on 16 vCPUs (Intel Xeon).", "Together these used 97 vCPU-minutes."]}}